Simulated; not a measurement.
{"material": "Fm-3m LaTe(100) on Fm-3m Co(111)", "family": "joints between two conductors", "design": {"substrate": "Co Fm-3m", "film": "LaTe", "fit": 1}, "method": "One abrupt interface between two stoichiometric slabs in vacuum, at 0 K, with the film strained to the substrate. Indices are on the axes of each space group's standard setting. Each crystal was relaxed beforehand in r²SCAN+rVV10 in VASP. The learned potential PET-MAD ranked its faces and endings, and with D3 chose the arrangement, and but for magnetic metals and some other magnets set the film's thinning and inner displacements and each slab's far face, which DFT holds as they are. r²SCAN+rVV10 in our DFT code (PAW, 480 eV, dipole correction) relaxed up to 6 Å on each side of the interface, and the same atoms of each slab alone, for up to three pairs of endings. The values are those of the pair with the highest work of separation less the cost of its two cuts, which is the potential's less what the bare slabs gain in DFT.", "check_against_measurements": {"summary": "The works were compared with published values for 30 pairs. The 6 pairs of solid elements, whose values rest on estimated surface energies, were 0.27 J/m² off (root mean square), but the 24 of a metal on a carbide, nitride or boride, mostly measured as liquid drops and then raised by 28% (the median by which the solid metals' calculated surface energies exceed their liquids' measured surface tensions), were 1.3 J/m² too high on average, and their differences hardly beat predicting none (1.15 against 1.26 J/m²). The work functions of 41 faces, nearly all of elements, were 0.31 eV off, and 0.11 eV too low on average. Works between other compounds, and the distance, are unchecked. About a fifth of the library was added after this comparison: most of its magnets, ordered alloys and semimetals, every crystal of over 24 atoms, and those with Pr, Nd or a noble gas.", "properties": {"work of separation": {"bar": "missed, with an error in a change of 1.18 J/m², against a bar of 0.45 and 1.44 for predicting no change", "least_change_taken_as_resolved": "1.45 J/m²"}, "contact potential": {"bar": "missed, with an error in a change of 0.41 eV, against a bar of 0.30 and 0.82 for predicting no change", "least_change_taken_as_resolved": "0.45 eV"}}}, "warnings": ["Nothing tests how far the two crystals would react in time, or whether this interface could be grown. Other faces, endings or oxygen contents can give very different values."], "substrate": {"formula": "Co", "space_group": "Fm-3m", "lattice_lengths_A": [3.502, 3.502, 3.502], "face": "(111)", "cells_in_the_ending": 1, "outer_planes_before_relaxing": "Co, Co at 2.0 Å", "bare_work_function_eV": 5.15}, "film": {"formula": "LaTe", "space_group": "Fm-3m", "lattice_lengths_A": [6.466, 6.466, 6.466], "face": "(100)", "cells_in_the_ending": 1, "outer_planes_before_relaxing": "LaTe, LaTe at 3.2 Å", "on_the_relaxed_bare_face": "each element's outermost atom lies at a depth of 0.0 Å for Te and 0.6 Å for La", "note": "The lattice lengths are the unstrained crystal's, and the bare levels the strained film's.", "bare_work_function_eV": 3.02}, "fit": "4 cells of LaTe(100) on 15 of Co(111), with [01-1] along [3-41], in 79.7 Å² and 122 atoms; the film is strained by −0.5% and −4.3% in the plane and +0.8% along its normal", "values": {"work_of_separation_J_per_m2": 1.97, "shortest_distance_across_A": 2.61, "contact_potential_eV": -2.12}, "standard_errors": {}, "definitions": {"work_of_separation_J_per_m2": "The energy to part the interface into two relaxed slabs, with the film still strained.", "shortest_distance_across_A": "The shortest distance between an atom of the substrate and one of the film.", "contact_potential_eV": "The film's work function less the substrate's, on the bare faces that join."}, "search": ["the learned potential PET-MAD, with D3's dispersion, relaxed 32 placings, and has a work of separation of 2.62 J/m² for this one", "LaTe ends, before relaxing and in one cell of its face, in LaTe, LaTe at 3.2 Å", "the potential has no spin, and was given Ni in place of Co", "in the search, ferromagnetic Co kept its bulk's structure throughout"], "other_endings": [], "bonding": "shortest distance across 2.61 Å (La–Co, the film's atom first); contacts within 1.17 times their covalent radii and 0.7 Å of both atoms' shortest: La–Co 13.8 per nm² at 2.61–3.28 Å, Te–Co 10.0 per nm² at 2.63–2.91 Å", "structure": {"cell_A": [[-2.476, 8.579, 0.0], [-8.668, -2.145, 0.0], [0.0, 0.0, 35.84]], "symbols": "Co Co Co Co Co Co Co Co Co Co Co Co Co Co Co Co Co Co Co Co Co Co Co Co Co Co Co Co Co Co Co Co Co Co Co Co Co Co Co Co Co Co Co Co Co Co Co Co Co Co Co Co Co Co Co Co Co Co Co Co Co Co Co Co Co Co Co Co Co Co Co Co Co Co Co Co Co Co Co Co Co Co Co Co Co Co Co Co Co Co La Te La Te La Te La Te La Te La Te La Te La Te La Te La Te La Te La Te La Te La Te La Te La Te", "substrate_atoms": 90, "positions_from_the_learned_potential_A": [[-6.19, 0.71, 6.69], [-7.43, 1.43, 8.71], [-7.43, -0.0, 10.73], [-6.19, 0.71, 12.75], [-7.43, 1.43, 14.77], [-7.43, -0.0, 16.8], [-7.43, 2.86, 6.69], [-8.67, 3.57, 8.71], [-8.67, 2.14, 10.73], [-7.43, 2.86, 12.75], [-8.67, 3.57, 14.77], [-8.67, 2.14, 16.8], [-8.67, 5.0, 6.69], [-9.91, 5.72, 8.71], [-9.91, 4.29, 10.73], [-8.67, 5.0, 12.75], [-9.91, 5.72, 14.77], [-9.91, 4.29, 16.8], [-3.71, 0.71, 6.69], [-4.95, 1.43, 8.71], [-4.95, 0.0, 10.73], [-3.71, 0.71, 12.75], [-4.95, 1.43, 14.77], [-4.95, 0.0, 16.8], [-4.95, 2.86, 6.69], [-6.19, 3.57, 8.71], [-6.19, 2.14, 10.73], [-4.95, 2.86, 12.75], [-6.19, 3.57, 14.77], [-6.19, 2.14, 16.8], [-6.19, 5.0, 6.69], [-7.43, 5.72, 8.71], [-7.43, 4.29, 10.73], [-6.19, 5.0, 12.75], [-7.43, 5.72, 14.77], [-7.43, 4.29, 16.8], [-7.43, 7.15, 6.69], [-6.19, -0.71, 8.71], [-8.67, 6.43, 10.73], [-7.43, 7.15, 12.75], [-6.19, -0.71, 14.77], [-8.67, 6.43, 16.8], [-1.24, 0.71, 6.69], [-2.48, 1.43, 8.71], [-2.48, 0.0, 10.73], [-1.24, 0.71, 12.75], [-2.48, 1.43, 14.77], [-2.48, 0.0, 16.8], [-2.48, 2.86, 6.69], [-3.71, 3.57, 8.71], [-3.71, 2.14, 10.73], [-2.48, 2.86, 12.75], [-3.71, 3.57, 14.77], [-3.71, 2.14, 16.8], [-3.71, 5.0, 6.69], [-4.95, 5.72, 8.71], [-4.95, 4.29, 10.73], [-3.71, 5.0, 12.75], [-4.95, 5.72, 14.77], [-4.95, 4.29, 16.8], [-4.95, 7.15, 6.69], [-3.71, -0.71, 8.71], [-6.19, 6.43, 10.73], [-4.95, 7.15, 12.75], [-3.71, -0.71, 14.77], [-6.19, 6.43, 16.8], [-7.43, -1.43, 6.69], [-8.67, -0.71, 8.71], [0.0, 0.0, 10.73], [-7.43, -1.43, 12.75], [-8.67, -0.71, 14.77], [0.0, 0.0, 16.8], [-8.67, 0.71, 6.69], [-1.24, 3.57, 8.71], [-1.24, 2.14, 10.73], [-8.67, 0.71, 12.75], [-1.24, 3.57, 14.77], [-1.24, 2.14, 16.8], [-9.91, 2.86, 6.69], [-2.48, 5.72, 8.71], [-2.48, 4.29, 10.73], [-9.91, 2.86, 12.75], [-2.48, 5.72, 14.77], [-2.48, 4.29, 16.8], [-2.48, 7.15, 6.69], [-3.71, 7.86, 8.71], [-3.71, 6.43, 10.73], [-2.48, 7.15, 12.75], [-3.71, 7.86, 14.77], [-3.71, 6.43, 16.8], [-5.42, 4.67, 28.68], [-6.97, 1.99, 29.15], [-6.98, 1.99, 25.79], [-5.43, 4.67, 25.59], [-5.44, 4.67, 22.45], [-6.96, 1.98, 22.47], [-6.81, 1.88, 19.11], [-5.62, 4.77, 19.26], [-4.19, 0.38, 28.68], [-8.21, 6.28, 29.15], [-8.21, 6.28, 25.79], [-4.19, 0.38, 25.59], [-4.17, 0.37, 22.41], [-8.23, 6.29, 22.47], [-8.36, 6.37, 19.11], [-3.98, 0.28, 19.19], [-9.76, 3.6, 28.68], [-2.64, 3.06, 29.15], [-2.64, 3.06, 25.79], [-9.76, 3.6, 25.59], [-9.74, 3.58, 22.43], [-2.65, 3.06, 22.46], [-2.81, 3.17, 19.09], [-9.56, 3.48, 19.24], [-8.52, -0.69, 28.68], [-3.88, 7.35, 29.15], [-3.88, 7.35, 25.79], [-8.52, -0.69, 25.59], [-8.54, -0.68, 22.37], [-3.86, 7.34, 22.46], [-3.71, 7.23, 19.09], [-8.7, -0.61, 19.13]], "relaxed_positions_A": [[-6.19, 0.71, 6.69], [-7.43, 1.43, 8.71], [-7.43, 0.0, 10.73], [-6.21, 0.73, 12.73], [-7.46, 1.43, 14.76], [-7.42, 0.02, 16.79], [-7.43, 2.86, 6.69], [-8.67, 3.57, 8.71], [-8.67, 2.14, 10.73], [-7.44, 2.87, 12.75], [-8.67, 3.59, 14.8], [-8.7, 2.16, 16.78], [-8.67, 5.0, 6.69], [-9.91, 5.72, 8.71], [-9.91, 4.29, 10.73], [-8.68, 5.01, 12.75], [-9.93, 5.71, 14.76], [-9.93, 4.32, 16.82], [-3.71, 0.71, 6.69], [-4.95, 1.43, 8.71], [-4.95, 0.0, 10.73], [-3.72, 0.71, 12.74], [-4.95, 1.41, 14.73], [-4.99, 0.0, 16.81], [-4.95, 2.86, 6.69], [-6.19, 3.57, 8.71], [-6.19, 2.14, 10.73], [-4.96, 2.86, 12.74], [-6.19, 3.59, 14.75], [-6.2, 2.15, 16.63], [-6.19, 5.0, 6.69], [-7.43, 5.72, 8.71], [-7.43, 4.29, 10.73], [-6.2, 5.01, 12.73], [-7.42, 5.72, 14.75], [-7.42, 4.3, 16.77], [-7.43, 7.15, 6.69], [-6.19, -0.71, 8.71], [-8.67, 6.43, 10.73], [-7.44, 7.16, 12.75], [-6.2, -0.69, 14.76], [-8.67, 6.44, 16.63], [-1.24, 0.71, 6.69], [-2.48, 1.43, 8.71], [-2.48, 0.0, 10.73], [-1.25, 0.72, 12.74], [-2.47, 1.44, 14.77], [-2.49, 0.01, 16.77], [-2.48, 2.86, 6.69], [-3.71, 3.57, 8.71], [-3.71, 2.14, 10.73], [-2.49, 2.87, 12.75], [-3.74, 3.58, 14.78], [-3.74, 2.14, 16.73], [-3.71, 5.0, 6.69], [-4.95, 5.72, 8.71], [-4.95, 4.29, 10.73], [-3.72, 5.01, 12.74], [-4.96, 5.71, 14.75], [-4.94, 4.27, 16.84], [-4.95, 7.15, 6.69], [-3.71, -0.71, 8.71], [-6.19, 6.43, 10.73], [-4.96, 7.15, 12.75], [-3.73, -0.72, 14.8], [-6.19, 6.42, 16.77], [-7.43, -1.43, 6.69], [-8.67, -0.71, 8.71], [0.0, 0.0, 10.73], [-7.43, -1.43, 12.74], [-8.67, -0.71, 14.77], [-0.0, 0.0, 16.78], [-8.67, 0.71, 6.69], [-1.24, 3.57, 8.71], [-1.24, 2.14, 10.73], [-8.68, 0.72, 12.74], [-1.24, 3.57, 14.76], [-1.26, 2.16, 16.75], [-9.91, 2.86, 6.69], [-2.48, 5.72, 8.71], [-2.48, 4.29, 10.73], [-9.91, 2.86, 12.74], [-2.46, 5.73, 14.73], [-2.49, 4.32, 16.69], [-2.48, 7.15, 6.69], [-3.71, 7.86, 8.71], [-3.71, 6.43, 10.73], [-2.49, 7.16, 12.73], [-3.73, 7.89, 14.77], [-3.71, 6.44, 16.64], [-5.4, 4.67, 28.76], [-6.95, 1.99, 29.24], [-6.96, 1.98, 25.87], [-5.41, 4.66, 25.67], [-5.41, 4.66, 22.52], [-6.95, 1.97, 22.55], [-6.69, 1.85, 19.23], [-5.6, 4.77, 19.33], [-4.17, 0.38, 28.76], [-8.19, 6.27, 29.24], [-8.19, 6.27, 25.87], [-4.17, 0.37, 25.67], [-4.15, 0.37, 22.48], [-8.2, 6.27, 22.55], [-8.37, 6.37, 19.22], [-3.91, 0.23, 19.24], [-9.74, 3.59, 28.76], [-2.62, 3.06, 29.24], [-2.62, 3.05, 25.87], [-9.74, 3.59, 25.67], [-9.73, 3.58, 22.5], [-2.62, 3.05, 22.56], [-2.76, 3.15, 19.27], [-9.47, 3.44, 19.27], [-8.5, -0.7, 28.76], [-3.86, 7.35, 29.24], [-3.86, 7.34, 25.87], [-8.5, -0.7, 25.67], [-8.51, -0.7, 22.46], [-3.85, 7.34, 22.56], [-3.63, 7.17, 19.25], [-8.67, -0.62, 19.17]], "largest_force_eV_per_A": 0.064}, "run_times": ["structure search with the learned potential PET-MAD and D3 (122 atoms): 140 s on 16 vCPUs (Intel Xeon).", "r²SCAN+rVV10 relaxation of a slab in our DFT code, 3 runs (32 to 122 atoms): 29 to 1,199 s each on 16 vCPUs (AMD EPYC, Intel Xeon).", "r²SCAN+rVV10 single point of a slab in our DFT code (122 atoms): 447 s on 60 vCPUs (AMD EPYC).", "r²SCAN+rVV10 single point of a slab in our DFT code, 2 runs (32 to 90 atoms): 28 to 106 s each on 16 vCPUs (AMD EPYC)."]}